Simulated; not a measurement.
{"formula": "SiC", "space_group": "P6_3mc", "property": "a dopant's or impurity's charge states, levels and formation energy", "of": {"defect": "V on Si's site", "site": ["Si", "2a", 0, 0, 0]}, "series": ["Guests on Si's site in SiC (P6_3mc)", "V on Si's site in different crystals"], "results": {"r²SCAN": {"method": {"name": "r²SCAN supercell at one k-point, searched from several starting structures in PBEsol, corrected for its size, and set against HSE06's band edges, with the energies of the states that are stable or nearly so from a larger supercell of 184 atoms", "program": "VASP 6.6.1 for the supercells and the alignment of the band edges, and our DFT code for the host's permittivities, gap in HSE06 and competing phases, with our own scripts for the search, the relaxations and the size correction", "known_error": "As it's run here, against 45 measured levels of 3d metals on a site (19 in Si or Ge), this method was 0.21 eV off on average, or 17% of the gap (101% at worst), and mostly too high, where guessing mid-gap is 24% off. Any that it didn't find in the gap (8) count as at its edge. That missed our pass mark, since it often mistook the change from one guest to another. As it's run here, 30 levels of 3d metals were 0.19 eV from measured ones on average, or 22% of their mean depth, and mostly too high. Any that it didn't find in the gap (1) count as at its edge. The tests of the method as it's run here weren't blind: the calculation, and our rules for which values count, were refined after results on those cases had been seen, though nothing was fitted to them. With earlier builds and no larger supercell, a blind test passed our mark on 28 levels of Ti to Cu, nearly all in tetrahedral semiconductors, whose depths were 0.18 eV from measured ones on average (21% of the mean depth), though both in gaps of over 3.5 eV were 0.8 eV too high. Formation energies were checked only for 8 interstitial 3d metals in Si, and were 0.43 eV (16%) from measured ones on average, and mostly too low.", "formation_energies": "They are VASP's, all lowered by 0.09 eV, which is our DFT code's difference from it on single points at a charge of 0, each with its own elements. That is because VASP's PAW files here are lighter."}, "values": {"host_band_gap_in_HSE06_eV": 3.14, "stable_charges": [1, 0, -1], "transition_levels": [{"charges": "+1/0", "above_valence_band_eV": 1.47, "below_conduction_band_eV": 1.66}, {"charges": "0/-1", "above_valence_band_eV": 2.22, "below_conduction_band_eV": 0.92}], "formation_energy_with_fermi_level_at_valence_band_top_eV": {"+1": 1.19, "0": 2.66, "-1": 4.88, "-2": 8.64}, "formation_energy_with_fermi_level_in_mid_gap_eV": 2.66, "growth_for_these_energies": {"favours_the_defect": "most", "chemical_potentials_from_elements_at_0_K_eV": {"V": -1.21, "Si": -0.59}, "in_equilibrium_with": ["elemental C", "solid V₆C₅ from the Materials Project"]}, "unpaired_electrons": {"+1": 0, "0": 1, "-1": 2}}, "bader_charges": {"method": "Bader's partition of r²SCAN's density in our DFT code, on VASP's structures and spins, in units of e. They are usually much smaller than formal charges.", "by_the_cell's_charge": {"+1": {"guest": 1.72, "atom_that_it_replaces": 2.9, "nearest_neighbours": [{"element": "C", "count": 4, "mean_charge": -2.46, "in_the_perfect_crystal": -2.89}]}, "0": {"guest": 1.63, "atom_that_it_replaces": 2.9, "nearest_neighbours": [{"element": "C", "count": 4, "mean_charge": -2.59, "in_the_perfect_crystal": -2.89}]}, "−1": {"guest": 1.49, "atom_that_it_replaces": 2.9, "nearest_neighbours": [{"element": "C", "count": 4, "mean_charge": -2.71, "in_the_perfect_crystal": -2.89}]}}}, "second_code": {"method": "Our DFT code repeated the stable states in r²SCAN as single points on VASP's structures and spins, with its own PAW files and its own energies of the elements. It then searched each for a lower electronic state, with the spin free and the atoms held. The structures, the band edges, any change in a larger supercell and any hydrogen-like estimate are taken from the first calculation, so those aren't checked.", "levels_above_valence_band": {"(+1/0)": {"VASP_eV": 1.47, "dft_eV": 1.47, "difference_as_percent_of_the_gap": -0.3}, "(0/−1)": {"VASP_eV": 2.22, "dft_eV": 2.23, "difference_as_percent_of_the_gap": 0.2}}, "formation_energy_from_the_elements_in_mid_gap": {"VASP_eV": 2.12, "dft_eV": 2.04, "difference_as_percent": -4.0}, "search_by_charge": {"+1": "It found no state more than 0.05 eV lower.", "0": "It found no state more than 0.05 eV lower.", "−1": "It found no state more than 0.05 eV lower."}}, "g0w0": {"method": "Our DFT code ran G₀W₀ from r²SCAN, without spin–orbit coupling, on the host's own cell, with a k-mesh of 6×6×2, and on the defect's closed shells, with the supercell's 96 sites and one k-point. A closed shell's quasiparticle gives the level with the atoms held, and our own code corrects that for the cell's size, taking its charge as a point. VASP's energy of the relaxation that follows is added where an electron leaves, and subtracted where one arrives. A level that takes several electrons at once is the mean of its steps. These levels weren't converged in the cell's size or checked against measurements, and a d or f level can depend strongly on the functional from which G₀W₀ starts.", "host's_gap_eV": 3.47, "levels": {"(+1/0)": {"r²SCAN's_level_as_percent_of_HSE06's_gap": 47, "G₀W₀'s_level_above_its_valence_band_eV": 1.53, "as_percent_of_its_gap": 44, "steps": [{"from_charge": 1, "to_charge": 0, "G₀W₀'s_level_with_the_atoms_held_eV": 1.88, "r²SCAN's_relaxation_energy_eV": 0.35, "change_in_a_larger_supercell_eV": 0.01}]}}}}, "HSE06": {"method": {"name": "HSE06 supercell at one k-point, with the atoms relaxed from where r²SCAN left them after a search in PBEsol, and corrected for its size, with r²SCAN's changes of energy in a larger supercell of 184 atoms", "program": "Our DFT code, after the semilocal runs in VASP 6.6.1, with our own scripts for the search, the relaxations and the size correction", "known_error": "As it's run here, against 45 measured levels of 3d metals on a site (19 in Si or Ge), this method was 0.18 eV off on average, or 16% of the gap (101% at worst), where guessing mid-gap is 24% off. Any that it didn't find in the gap (7) count as at its edge. That missed our pass mark, since it often mistook the change from one guest to another. As it's run here, 30 levels of 3d metals were 0.18 eV from measured ones on average, or 21% of their mean depth. Any that it didn't find in the gap (5) count as at its edge. The tests of the method as it's run here weren't blind: the calculation, and our rules for which values count, were refined after results on those cases had been seen, though nothing was fitted to them."}, "values": {"host_band_gap_eV": 3.14, "stable_charges": [1, 0, -1], "transition_levels": [{"charges": "+1/0", "above_valence_band_eV": 1.07, "below_conduction_band_eV": 2.07}, {"charges": "0/-1", "above_valence_band_eV": 1.95, "below_conduction_band_eV": 1.19}], "capture_of_a_carrier": {"charge_before": -1, "captures": "hole", "zero_phonon_line_eV": 1.95, "relaxation_energy_eV": 0.39, "mean_phonon_energy_meV": 92, "huang_rhys_factor": 4.3, "classical_barrier_to_nonradiative_capture_eV": 1.52, "emission_peak_if_radiative_eV": 1.55, "emission_width_at_300_K_eV": 0.46}}}, "DD-RSH-CAM": {"method": {"name": "DD-RSH-CAM supercell at one k-point, with the atoms relaxed from where r²SCAN left them after a search in PBEsol, and corrected for its size, with r²SCAN's changes of energy in a larger supercell of 184 atoms", "program": "Our DFT code, after the semilocal runs in VASP 6.6.1, with our own scripts for the search, the relaxations and the size correction", "known_error": "As it's run here, against 42 measured levels of 3d metals on a site (19 in Si or Ge), this method was 0.23 eV off on average, or 19% of the gap (89% at worst), where guessing mid-gap is 24% off. Any that it didn't find in the gap (7) count as at its edge. That missed our pass mark, since it often mistook the change from one guest to another. It gave no value for 3 more. As it's run here, 27 levels of 3d metals were 0.44 eV from measured ones on average, or 51% of their mean depth. We count that as a miss. Any that it didn't find in the gap (7) count as at its edge. It gave no value for 3 more, which may be the harder ones. The tests of the method as it's run here weren't blind: the calculation, and our rules for which values count, were refined after results on those cases had been seen, though nothing was fitted to them."}, "values": {"host_band_gap_eV": 3.34, "stable_charges": [1, 0, -1], "transition_levels": [{"charges": "+1/0", "above_valence_band_eV": 0.96, "below_conduction_band_eV": 2.38}, {"charges": "0/-1", "above_valence_band_eV": 1.79, "below_conduction_band_eV": 1.55}], "capture_of_a_carrier": {"charge_before": -1, "captures": "hole", "zero_phonon_line_eV": 1.79, "relaxation_energy_eV": 0.42, "mean_phonon_energy_meV": 92, "huang_rhys_factor": 4.5, "classical_barrier_to_nonradiative_capture_eV": 1.13, "emission_peak_if_radiative_eV": 1.37, "emission_width_at_300_K_eV": 0.47}}}}, "formation_energy_from_the_elements_in_mid_gap": {"about": "The guest comes from its element at 0 K, and any atom that it replaces returns to its own, so no compound limits their chemical potentials. The Fermi level is in the middle of HSE06's gap, and each method has its own lowest charge there. The elements have r²SCAN's structures and magnetic orders in each method, but for weak moments and moves worth under 0.05 eV, and any change that r²SCAN found in a larger supercell is added in each. Unless it's noted otherwise, the r²SCAN and rev-vdW-DF2 values are VASP's, shifted by our DFT code's difference from it on single points in r²SCAN. The HSE06 value comes from the same code and supercells as its levels, with no dispersion forces. The rev-vdW-DF2 value comes from single points in VASP on r²SCAN's structures and spins, at each charge within 0.5 eV of the lowest in r²SCAN. HSE06's and rev-vdW-DF2's formation energies haven't been checked against measurements. The charge in mid-gap is 0 in r²SCAN, 0 in HSE06, +1 in rev-vdW-DF2. HSE06's value rests on elemental V, and a hybrid is poorly suited to a metal with partly filled d bands.", "r²SCAN": {"program": "VASP, shifted towards our DFT code", "charge": 0, "energy_eV": 2.04}, "HSE06": {"program": "our DFT code", "charge": 0, "energy_eV": 1.73, "by_charge_with_fermi_level_at_valence_band_top_eV": {"+1": 0.66, "0": 1.73, "−1": 3.67}}, "rev-vdW-DF2": {"program": "VASP, shifted towards our DFT code", "charge": 1, "energy_eV": 2.35}, "agreement": {"on_the_sign": "they agree", "spread_eV": 0.62, "spread_as_percent_of_the_mean_size": 30}}, "explaining_quantities": {"about": "These are for the first supercell, and the charges that came out stable, except those whose energy is only an estimate. Each functional relaxes from the last one's structure, and stops once it's predicted to gain under 8 meV more (16 in r²SCAN, after its first step), so distances may be a few hundredths of an Å off its own minimum, or still the last one's. One k-point can split bonds that should be equal, by as much as 6% for a soft centre in a narrow gap, and so a splitting of that size doesn't show a real distortion. A guest's move off its site may be false too. Orbitals are Kohn–Sham ones at the supercell's one k-point, which misses the band edges, and count from that functional's own valence-band top with no correction for the cell's charge, so they aren't transition levels. The nearest atoms needn't all be bonded.", "host_band_edges_on_r²SCAN's_structure_with_the_mean_potentials_aligned": {"r²SCAN": {"valence_band_top_eV": 0.0, "conduction_band_bottom_eV": 2.61}, "HSE06": {"valence_band_top_eV": -0.48, "conduction_band_bottom_eV": 2.66}}, "host_static_permittivity_in_r²SCAN_principal_values": [9.8, 9.8, 10.4], "r²SCAN": {"moments_and_shares": "within VASP's atomic spheres", "nearest_atoms_of_the_replaced_atom_Å": {"C": [1.88, 1.88, 1.88, 1.89]}, "by_charge": {"+1": {"no_atom_moved_in_this_functional": true, "nearest_atoms_Å": {"C": [1.92, 1.92, 1.92, 1.93]}, "guest_off_its_site_Å": 0.04, "largest_move_of_a_host_atom_Å": 0.05, "the_cell's_moment_μB": 0, "highest_filled_orbital": {"eV": -0.26, "percent_on_the_guest": 2}, "lowest_empty_orbital": {"eV": 1.38, "percent_on_the_guest": 84}}, "0": {"nearest_atoms_Å": {"C": [1.96, 1.97, 1.98, 1.99]}, "guest_off_its_site_Å": 0.05, "largest_move_of_a_host_atom_Å": 0.11, "the_cell's_moment_μB": 1, "moment_on_the_guest_μB": 0.96, "highest_filled_orbital": {"eV": 1.04, "percent_on_the_guest": 84}, "lowest_empty_orbital": {"eV": 1.7, "percent_on_the_guest": 86}}, "-1": {"nearest_atoms_Å": {"C": [2.02, 2.02, 2.02, 2.06]}, "guest_off_its_site_Å": 0.08, "largest_move_of_a_host_atom_Å": 0.16, "the_cell's_moment_μB": 2, "moment_on_the_guest_μB": 1.77, "highest_filled_orbital": {"eV": 1.64, "percent_on_the_guest": 87}, "lowest_empty_orbital": {"eV": 2.88, "percent_on_the_guest": 52}}}}, "HSE06": {"moments_and_shares": "Hirshfeld's and Voronoi's, in our DFT code", "nearest_atoms_of_the_replaced_atom_Å": {"C": [1.88, 1.88, 1.88, 1.89]}, "by_charge": {"+1": {"nearest_atoms_Å": {"C": [1.91, 1.91, 1.91, 1.92]}, "guest_off_its_site_Å": 0.03, "largest_move_of_a_host_atom_Å": 0.04, "the_cell's_moment_μB": 0, "highest_filled_orbital": {"eV": -0.27, "percent_on_the_guest": 1}, "lowest_empty_orbital": {"eV": 2.35, "percent_on_the_guest": 65}}, "0": {"nearest_atoms_Å": {"C": [1.95, 1.96, 1.96, 1.98]}, "guest_off_its_site_Å": 0.05, "largest_move_of_a_host_atom_Å": 0.09, "the_cell's_moment_μB": 1, "moment_on_the_guest_μB": 0.95, "highest_filled_orbital": {"eV": 0.24, "percent_on_the_guest": 57}, "lowest_empty_orbital": {"eV": 2.81, "percent_on_the_guest": 68}}, "-1": {"no_atom_moved_in_this_functional": true, "nearest_atoms_Å": {"C": [2.02, 2.02, 2.02, 2.06]}, "guest_off_its_site_Å": 0.08, "largest_move_of_a_host_atom_Å": 0.16, "the_cell's_moment_μB": 2, "moment_on_the_guest_μB": 1.77, "highest_filled_orbital": {"eV": 0.87, "percent_on_the_guest": 68}, "lowest_empty_orbital": {"eV": 3.5, "percent_on_the_guest": 18}}}}, "DD-RSH-CAM": {"moments_and_shares": "Hirshfeld's and Voronoi's, in our DFT code", "nearest_atoms_of_the_replaced_atom_Å": {"C": [1.88, 1.88, 1.88, 1.89]}, "by_charge": {"+1": {"nearest_atoms_Å": {"C": [1.9, 1.9, 1.9, 1.91]}, "guest_off_its_site_Å": 0.03, "largest_move_of_a_host_atom_Å": 0.03, "the_cell's_moment_μB": 0, "highest_filled_orbital": {"eV": -0.28, "percent_on_the_guest": 1}, "lowest_empty_orbital": {"eV": 2.91, "percent_on_the_guest": 61}}, "0": {"nearest_atoms_Å": {"C": [1.95, 1.96, 1.96, 1.98]}, "guest_off_its_site_Å": 0.05, "largest_move_of_a_host_atom_Å": 0.09, "the_cell's_moment_μB": 1, "moment_on_the_guest_μB": 1.0, "highest_filled_orbital": {"eV": -0.21, "percent_on_the_guest": 4}, "lowest_empty_orbital": {"eV": 3.3, "percent_on_the_guest": 62}}, "-1": {"nearest_atoms_Å": {"C": [2.02, 2.02, 2.02, 2.05]}, "guest_off_its_site_Å": 0.05, "largest_move_of_a_host_atom_Å": 0.16, "the_cell's_moment_μB": 2, "moment_on_the_guest_μB": 1.81, "highest_filled_orbital": {"eV": 0.11, "percent_on_the_guest": 42}, "lowest_empty_orbital": {"eV": 3.77, "percent_on_the_guest": 8}}}}}, "structure": {"host": {"relaxed_in": "r²SCAN", "relaxed_by": "our DFT code", "cell": {"a": 3.078, "c": 10.077}, "sites": [["Si", "2a", 0, 0, 0], ["Si", "2b", "1/3", "2/3", 0.2501], ["C", "2a", 0, 0, 0.1874], ["C", "2b", "1/3", "2/3", 0.4381]], "starting_structure": "a calculated one from the Alexandria database"}, "defect_in_r²SCAN": {"supercell_vectors_Å": [[0.0, 0.0, 10.077], [9.233, 5.331, 0.0], [0.0, 10.662, 0.0]], "the_16_nearest_atoms_from_the_guest_by_charge_Å": {"+1": [["C", 1.58, 0.91, -0.6], ["C", -1.57, 0.92, -0.6], ["C", 0.01, -1.82, -0.6], ["C", 0.0, 0.0, 1.93], ["Si", -1.54, 0.89, -2.51], ["Si", 0.0, -1.78, -2.51], ["Si", 1.55, 0.89, -2.51], ["Si", -3.1, -0.01, 0.05], ["Si", -1.56, -2.68, 0.05], ["Si", 1.54, 2.69, 0.05], ["Si", -1.53, 2.7, 0.05], ["Si", 1.57, -2.68, 0.05], ["Si", 3.1, -0.01, 0.05], ["C", 0.0, 0.0, -3.11], ["Si", 0.0, 1.8, 2.56], ["Si", 1.56, -0.9, 2.56]], "0": [["C", 0.01, -1.87, -0.58], ["C", -1.6, 0.97, -0.62], ["C", 1.61, 0.96, -0.62], ["C", 0.0, -0.01, 1.99], ["Si", 0.01, -1.78, -2.47], ["Si", -1.55, 0.91, -2.49], ["Si", 1.56, 0.91, -2.49], ["Si", -3.08, 0.02, 0.05], ["C", 0.0, 0.01, -3.08], ["Si", 3.09, 0.02, 0.05], ["Si", -1.55, -2.68, 0.06], ["Si", 1.57, -2.68, 0.06], ["Si", -1.55, 2.71, 0.05], ["Si", 1.55, 2.7, 0.05], ["Si", 0.0, 1.78, 2.56], ["Si", 1.55, -0.88, 2.58]], "-1": [["C", 1.67, 0.96, -0.6], ["C", 0.0, -1.93, -0.6], ["C", -1.67, 0.97, -0.6], ["C", 0.0, 0.0, 2.06], ["Si", 1.57, 0.9, -2.44], ["Si", -1.57, 0.9, -2.44], ["Si", 0.0, -1.81, -2.44], ["C", 0.0, 0.0, -3.04], ["Si", -1.53, -2.68, 0.07], ["Si", -3.09, 0.01, 0.07], ["Si", 1.56, 2.67, 0.07], ["Si", 1.54, -2.69, 0.07], ["Si", 3.09, 0.01, 0.07], ["Si", -1.56, 2.67, 0.07], ["Si", 0.0, 1.77, 2.6], ["Si", 1.53, -0.88, 2.6]]}}}, "notes": {"on all the methods": ["Charges from +1 to −3 were calculated, in a supercell of 96 atoms whose images lie 10.1 Å apart. There, at one mean-value k-point, away from Γ, VASP relaxed 63 defect structures with PBEsol, and then, with r²SCAN, the best at each charge that the defect held. A relaxation stops, often at its first step in the second functional, once it is predicted to gain under 4 meV more in the first or 8 meV in the second (16 after its first step), and that gain is counted. One that runs out of steps may have up to 50 meV left. The size correction (after Kumagai and Oba) uses a static permittivity of 9.8 to 10.4 by axis. Of the structures in PBEsol, 12 began from random distortions on the reported site, at charges of +1, 0 and −1. Where PBEsol left other forms near the best there, the lowest few were relaxed in r²SCAN too. That stage found no clearly lower state that is counted. Each of two sites of Si had its own search through the charges. The numbers here are for the site Si1, on which the defect costs least in r²SCAN, to within 0.05 eV, at a charge of 0.", "The levels on the other site are only for information, and are from r²SCAN's energies in the first supercell, counted from HSE06's valence-band top. On Si2 it costs 0.05 eV more in mid-gap, and has (+1/0) at 1.51 eV; (0/−1) at 2.24 eV.", "Only the nearest neighbours are listed, so longer bonds may be left out.", "An element's sites are numbered in the order in which the structure lists them.", "Every value leaves out spin–orbit coupling, which in r²SCAN hardly changes the host's gap.", "The host was relaxed with its symmetry kept. On a coarser k-mesh that both codes took, VASP's gap with the supercell's PAW files differs from our DFT code's in HSE06 by +0.004 eV (+0.1%), and in DD-RSH-CAM by +0.027 eV (+0.8%).", "DD-RSH-CAM's share of exact exchange comes from the electronic permittivity in r²SCAN, and wasn't made self-consistent. Fitted to the screening in the random-phase approximation on r²SCAN's bands, its inverse range is 1.45 Å⁻¹.", "The search can still miss a lower structure. In 91 settled defects of a random sample, twelve further random starting structures at each charge that they held lowered the least energy at some Fermi level by over 0.1 eV in 11, in r²SCAN's first supercell. The median of those falls was 0.4 eV (17% of the gap), and the largest 1.9 eV. Counting unstable charges too, 27 of 424 states fell by over 0.1 eV. This record's values include no such further random structures.", "To scale any error here, 0.1 eV is 3.2% of this crystal's gap in HSE06. The tests and other runs of ours that the methods' notes cite mostly used earlier builds of the programs."], "on r²SCAN": ["Aligned by the mean electrostatic potential, HSE06's valence-band top lies 0.48 eV below r²SCAN's, and its conduction-band bottom 0.05 eV above r²SCAN's, whose gap is 2.61 eV with the supercell's settings. Unless it is said below, a deep level stays put while those edges move, so its depth changes by that edge's shift.", "With r²SCAN, VASP also relaxed the states that are stable or nearly so in a larger supercell, of 184 atoms whose images lie 13.0 Å apart, and corrected them likewise. That changed their energies by −0.04 eV at +1, −0.03 eV at 0 and −0.05 eV at −1. The results include those changes, while the structures and the relaxation that follows a capture are the first cell's. Any other charge takes the change of the nearest one that was repeated. Counting from the valence-band top, the first cell alone gave (+1/0) at 1.47 eV; (0/−1) at 2.25 eV.", "At a charge of +1, it has 4 C at 1.92 Å, where Si had 4 C at 1.88 Å. At a charge of 0, with one unpaired electron and 86% of the atoms' spin on one V, it has 4 C at 1.96 to 1.99 Å, where Si had 4 C at 1.88 Å. At a charge of −1, with two unpaired electrons and 90% of the atoms' spin on one V, it has 4 C at 2.02 to 2.06 Å, where Si had 4 C at 1.88 Å.", "Of that relaxation, 0.10 eV is the correction for the cell's size, mostly for the ions' polarisation beyond it. The motion and its forces are only those within the cell. By the forces that set off that motion, the phonons' mean energy is 93 meV, and so the Huang–Rhys factor is 3.8. That makes the band 0.43 eV wide at half its height in the cold, and 0.44 eV at 300 K. The two states' parabolas cross 1.2 eV up, which is the classical barrier to capture without light. Any error in HSE06's gap passes into these energies. Stiff modes rule the phonons' mean energy, so the Huang–Rhys factor is a lower bound. This isn't the light of a transition within V's own d or f shells, which wasn't calculated. In our tests of an earlier version of this method in GaN, emission peaks were 0.15 to 0.9 eV too low, or 4 to 26% of its gap.", "Where V has a partly filled d or f shell, its levels are less sure, since r²SCAN misplaces such a shell.", "No formation energy is given at a charge of −3, where the spin that lay lowest in PBEsol had some of its charge in a band, so that the one that was kept may be an excited state.", "HSE06 often makes so wide a gap too narrow, by a few tenths of an eV or, in the widest, by over 2 eV, so levels may lie further from one edge or both than is given, and one just inside the true gap may be missed. The edges' error also passes into the formation energies of charged states, and of those with a shallow or localised carrier.", "The chemical potentials rest on energies at 0 K in r²SCAN, by our DFT code, of the elements, the host and any competing phases, each relaxed within its symmetry and searched for lower magnetic states in small cells. Those phases were picked from lists of known and predicted crystals by earlier calculations and learned potentials' estimates, so one may have been missed. Unmeasured cells that seem to be only the host with a little of the guest weren't counted."], "on HSE06": ["Our DFT code then relaxed the perfect cell and six of the defect's structures in HSE06, on the same lattice. The perfect cell's atoms hardly moved. The valence-band top and the gap of 3.14 eV are HSE06's by our DFT code for the crystal's own cell, whose atoms were relaxed likewise, but on a k-mesh and with its symmetry kept. That hardly changed the gap.", "At each structure's end our DFT code searched for a lower electronic state, with the net spin free. The atoms were held in that search, so it can miss a state that is lower only once they have moved. At a charge of −3 it found a state 1.38 eV lower, with a net moment of 4.0 μB, which isn't counted, since a carrier is in a band or a wide orbital there, which gains too much by exchange with itself in so small a cell.", "With r²SCAN, VASP also relaxed the states that are stable or nearly so in a larger supercell, of 184 atoms whose images lie 13.0 Å apart, and corrected them likewise. That changed their energies by −0.04 eV at +1, −0.03 eV at 0 and −0.05 eV at −1. HSE06 wasn't run in that cell, and its energies at those charges are given the same changes. Any other charge takes the change of the nearest one that was repeated.", "As the Fermi level rises through the gap, the defect's charge goes from +1 to 0, then −1. (+1/0) lies 1.07 eV above the valence-band top and 2.07 eV below the conduction-band bottom. (0/−1) lies 1.95 eV above the valence-band top and 1.19 eV below the conduction-band bottom.", "Counting from the valence-band top, the study from r²SCAN's energies, in the same gap, has (+1/0) at 1.47 eV; (0/−1) at 2.22 eV.", "At a charge of +1, it has 4 C at 1.91 Å, where Si had 4 C at 1.88 Å. At a charge of 0, with one unpaired electron and 92% of the atoms' spin on one V, it has 4 C at 1.95 to 1.98 Å, where Si had 4 C at 1.88 Å. At a charge of −1, with two unpaired electrons and 88% of the atoms' spin on one V, it has 4 C at 2.02 to 2.06 Å, where Si had 4 C at 1.88 Å.", "The defect's own relaxation in HSE06 gained 0.00 eV at +1, 0.01 eV at 0, 0.00 eV at −1, 0.01 eV at −2 and 0.10 eV at −3.", "At a charge of −1 the defect can capture a hole from the valence-band top, which frees 1.95 eV. The atoms then move, by 0.7 amu^½ Å in mass-weighted distance, and give 0.39 eV to phonons, so the emission peaks at 1.55 eV. Of that relaxation, 0.10 eV is the correction for the cell's size, mostly for the ions' polarisation beyond it. The motion and its forces are only those within the cell. By the forces that set off that motion, the phonons' mean energy is 92 meV, and so the Huang–Rhys factor is 4.3. That makes the band 0.45 eV wide at half its height in the cold, and 0.46 eV at 300 K. The two states' parabolas cross 1.5 eV up, which is the classical barrier to capture without light. Any error in HSE06's gap passes into these energies. Stiff modes rule the phonons' mean energy, so the Huang–Rhys factor is a lower bound. This isn't the light of a transition within V's own d or f shells, which wasn't calculated. This hybrid's light, as it's calculated here, wasn't checked against measurement.", "Where V has a partly filled d or f shell, its levels are less sure, since its starting structures and spins come from semilocal functionals, and a hybrid too can misplace such a shell.", "HSE06 often makes so wide a gap too narrow, by a few tenths of an eV or, in the widest, by over 2 eV, so levels may lie further from one edge or both than is given, and one just inside the true gap may be missed."], "on DD-RSH-CAM": ["Our DFT code then relaxed the perfect cell and six of the defect's structures in DD-RSH-CAM, on the same lattice. The perfect cell's atoms hardly moved. The valence-band top and the gap of 3.34 eV are DD-RSH-CAM's by our DFT code for the crystal's own cell, whose atoms were relaxed likewise, but on a k-mesh and with its symmetry kept. That hardly changed the gap. DD-RSH-CAM's share of exact exchange falls from 100% at short range to 15% at long range, which is the inverse of the crystal's electronic permittivity, and is half way between at 0.3 Å.", "At each structure's end our DFT code searched for a lower electronic state, with the net spin free. The atoms were held in that search, so it can miss a state that is lower only once they have moved. For the states that count it found none more than 0.03 eV lower.", "With r²SCAN, VASP also relaxed the states that are stable or nearly so in a larger supercell, of 184 atoms whose images lie 13.0 Å apart, and corrected them likewise. That changed their energies by −0.04 eV at +1, −0.03 eV at 0 and −0.05 eV at −1. DD-RSH-CAM wasn't run in that cell, and its energies at those charges are given the same changes. Any other charge takes the change of the nearest one that was repeated.", "As the Fermi level rises through the gap, the defect's charge goes from +1 to 0, then −1. (+1/0) lies 0.96 eV above the valence-band top and 2.38 eV below the conduction-band bottom. (0/−1) lies 1.79 eV above the valence-band top and 1.55 eV below the conduction-band bottom.", "Counting from the valence-band top, the study from r²SCAN's energies, in HSE06's gap of 3.1 eV, has (+1/0) at 1.47 eV; (0/−1) at 2.22 eV.", "At a charge of +1, it has 4 C at 1.91 Å, where Si had 4 C at 1.88 Å. At a charge of 0, with one unpaired electron and 91% of the atoms' spin on one V, it has 4 C at 1.95 to 1.98 Å, where Si had 4 C at 1.88 Å. At a charge of −1, with two unpaired electrons and 91% of the atoms' spin on one V, it has 4 C at 2.02 to 2.05 Å, where Si had 4 C at 1.88 Å.", "In DD-RSH-CAM some of the charge is in a band at a charge of −3, so that state is left out.", "The defect's own relaxation in DD-RSH-CAM gained 0.01 eV at +1, 0.01 eV at 0, 0.01 eV at −1 and 0.02 eV at −2.", "At a charge of −1 the defect can capture a hole from the valence-band top, which frees 1.79 eV. The atoms then move, by 0.7 amu^½ Å in mass-weighted distance, and give 0.42 eV to phonons, so the emission peaks at 1.37 eV. Of that relaxation, 0.10 eV is the correction for the cell's size, mostly for the ions' polarisation beyond it. The motion and its forces are only those within the cell. By the forces that set off that motion, the phonons' mean energy is 92 meV, and so the Huang–Rhys factor is 4.5. That makes the band 0.46 eV wide at half its height in the cold, and 0.47 eV at 300 K. The two states' parabolas cross 1.1 eV up, which is the classical barrier to capture without light. Any error in DD-RSH-CAM's gap passes into these energies. Stiff modes rule the phonons' mean energy, so the Huang–Rhys factor is a lower bound. This isn't the light of a transition within V's own d or f shells, which wasn't calculated. This hybrid's light, as it's calculated here, wasn't checked against measurement.", "Where V has a partly filled d or f shell, its levels are less sure, since its starting structures and spins come from semilocal functionals, and a hybrid too can misplace such a shell."]}, "run_times": ["HSE06 single point, with a search for lower states, in our DFT code (96 atoms): 147 s on 8 vCPUs (AMD EPYC).", "HSE06 relaxation, with a search for lower states, in our DFT code (96 atoms): 65 s on 8 vCPUs (AMD EPYC).", "HSE06 band edges of the host in our DFT code, 2 runs (8 atoms): 6 to 9 s each on 16 vCPUs (AMD EPYC).", "HSE06 relaxation of the host's own cell in our DFT code (8 atoms): 11 s on 8 vCPUs (AMD EPYC).", "HSE06 relaxation, with a search for lower states, in our DFT code, 4 runs (96 atoms): 13 to 29 s each on one H100.", "HSE06 relaxation, with a search for lower states, in our DFT code, 2 runs (96 atoms): 24 to 28 s each on one H200.", "DD-RSH-CAM single point, with a search for lower states, in our DFT code (96 atoms): 237 s on 8 vCPUs (AMD EPYC).", "DD-RSH-CAM relaxation, with a search for lower states, in our DFT code (96 atoms): 75 s on 8 vCPUs (AMD EPYC).", "DD-RSH-CAM band edges of the host in our DFT code, 2 runs (8 atoms): 7 to 9 s each on 16 vCPUs (AMD EPYC).", "DD-RSH-CAM relaxation of the host's own cell in our DFT code (8 atoms): 19 s on 8 vCPUs (AMD EPYC).", "DD-RSH-CAM relaxation, with a search for lower states, in our DFT code, 3 runs (96 atoms): 25 to 57 s each on one H200.", "DD-RSH-CAM relaxation, with a search for lower states, in our DFT code, 3 runs (96 atoms): 28 to 63 s each on one H100.", "HSE06 single point, with a search for lower states, in our DFT code (96 atoms): 21 s on one H100.", "DD-RSH-CAM single point, with a search for lower states, in our DFT code (96 atoms): 40 s on one H100.", "HSE06 single point of a reference in our DFT code, 2 runs (1 to 2 atoms): 7 to 11 s each on 8 vCPUs (AMD EPYC).", "r²SCAN single point, with a search for lower states, in our DFT code, 4 runs (96 atoms): 34 to 77 s each on 8 vCPUs (AMD EPYC).", "r²SCAN single point of a reference in our DFT code, 2 runs (1 to 2 atoms): 2 to 3 s each on 8 vCPUs (AMD EPYC).", "G₀W₀ of the host in our DFT code (8 atoms): 7 s on 16 vCPUs (AMD EPYC).", "G₀W₀ of a doped supercell in our DFT code (96 atoms): 38 s on 16 vCPUs (AMD EPYC)."]}